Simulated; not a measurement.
{"formula": "Tl3OsCl7", "space_group": "Cm", "property": "relaxed structure and formation energy", "method": {"name": "r²SCAN+rVV10", "program": "our DFT code"}, "notes": ["The values with spin–orbit coupling rest on a further run, with no atom moved and the spins started along c. All the others leave it out. In our tests on six compounds, our DFT code and VASP differed by 0.01 eV per atom on average in the coupling's effect on the formation energy.", "The hull is built from a list of measured and predicted phases of these elements, in the same method. Most of those were relaxed by a learned potential and then loosely by DFT, which in a few left the potential's cell as it was.", "In our tests the cohesive energies of 22 transition metals missed by 0.4 eV per atom on average, and a compound carries its elements' errors in proportion.", "Without spin–orbit coupling, which lowers free atoms of Tl, Pb, Bi and Po, the cohesive energy is too high.", "A label such as Tl1 counts that element's sites, in the structure's order.", "The formation energy is relative to hcp Tl, hcp Os and Cl₂ molecules.", "Our list of phases has no other structure of this formula, so none was compared.", "Its gap is called direct or indirect in the zone of the magnetic cell, which is twice as large as the crystal's primitive cell and folds its bands.", "Without a U, the gap in r²SCAN+rVV10 of a compound with moments on an open d shell can be several times too narrow.", "The magnetic orders were compared without spin–orbit coupling, which is strong on Os, and can change which is lowest.", "r²SCAN+rVV10 can choose the wrong magnetic order, or give one to a crystal that really has none."], "caution": "Some of these results are doubtful; see the notes after them.", "values": {"formation_energy_eV_per_atom": -0.958, "energy_above_hull_meV_per_atom": 86, "cohesive_energy_eV_per_atom": 3.22, "band_gap_eV": 0.27, "gap_is_direct": false, "least_direct_gap_eV": 0.37, "density_g_per_cm3": 5.56, "volume_Å3_per_atom": 28.55, "magnetic_order": "antiferromagnetic", "kind_of_order_is_decided_in_this_method": true, "net_moment_μB_per_formula_unit": 0.0, "formation_energy_with_spin_orbit_eV_per_atom": -0.92, "band_gap_with_spin_orbit_eV": 0.23, "dimensions_of_bonding": 3, "is_polar": true, "nearest_neighbours_Å": {"Os–Cl": 2.33, "Tl–Cl": 2.77}, "neighbours": {"Tl1": "3 Cl (1 at 2.77, 1 at 3.12 and 1 at 3.27 Å) [TlCl₃, flat, with angles of 69, 91 and 160°; 2 more Cl at 3.57 Å]", "Tl2": "7 Cl at 2.92 to 3.31 Å", "Os": "6 Cl (2 at 2.33, 3 at 2.34 and 1 at 2.36 Å) [OsCl₆ octahedron]", "Cl1 and Cl2": "1 Os at 2.34 to 2.36 Å and 3 Tl at 3.12 to 3.27 Å", "Cl3": "3 Tl (1 at 2.77 and 2 at 2.92 Å)", "Cl4 and Cl5": "1 Os at 2.33 to 2.34 Å and 2 Tl at 3.17 to 3.31 Å"}, "lowest_mixture_of_other_formulas": [{"formula": "Tl2OsCl6", "space_group": "I4/mmm", "share_of_atoms": 0.818, "formation_energy_eV_per_atom": -1.005, "structure_is_by_analogy": true}, {"formula": "TlCl", "space_group": "Pm-3m", "share_of_atoms": 0.182, "formation_energy_eV_per_atom": -1.214, "structure_is_from": "the Materials Project"}], "energy_above_that_mixture_meV_per_atom": 86}, "structure": {"cell": {"a": 9.476, "b": 9.767, "c": 7.36, "beta": 112.76}, "sites": [["Tl", "2a", 0, 0, 0], ["Tl", "4b", 0.0223, 0.2545, 0.4435], ["Os", "2a", 0.5132, 0, 0.9332], ["Cl", "2a", 0.372, 0, 0.1359], ["Cl", "2a", 0.6519, 0, 0.7301], ["Cl", "2a", 0.9593, 0, 0.6062], ["Cl", "4b", 0.1769, 0.3288, 0.1234], ["Cl", "4b", 0.3563, 0.1715, 0.739]], "relaxed_in": "r²SCAN+rVV10", "before_relaxation": {"source": "a calculated one from the Alexandria database", "space_group": "Cm", "cell": {"a": 10.413, "b": 9.692, "c": 7.923, "beta": 116.9}, "sites": [["Tl", "2a", 0, 0, 0], ["Tl", "4b", 0.0078, 0.2727, 0.5085], ["Os", "2a", 0.4947, 0, 0.9902], ["Cl", "2a", 0.3459, 0, 0.1423], ["Cl", "2a", 0.646, 0, 0.8401], ["Cl", "2a", 0.9476, 0, 0.6148], ["Cl", "4b", 0.1356, 0.3253, 0.1951], ["Cl", "4b", 0.3535, 0.1722, 0.7772]]}}, "notes_on_the_results": {"notes": ["DFT reaches this structure both by itself and after a learned potential has taken the relaxation's first steps. No distortion of lower symmetry was looked for, except any that an order of spins or orbitals brings, so the crystal may be unstable against one.", "The crystal's relaxation moved far from the starting structure.", "Through its 3 Cl, Tl1 shares corners with 6 Tl (Tl–Cl–Tl 110 to 118°) and 2 Os. Through its 7 Cl, Tl2 shares edges with 3 Tl and 2 Os, and corners with 4 Tl and 2 Os. Through its 6 Cl, Os shares edges with 4 Tl, and corners with 6 Tl.", "Spin–orbit coupling changes the gap by at most a third, and on average narrows the direct gaps by under a third of the least one, so the bands are taken not to be inverted by it."], "on_the_method": {"known_error": "On compounds with a large volume per atom in our tests, it missed measured formation enthalpies by 0.06 eV per atom and volumes by 1.7% on average. Its competing phases and elements may have used any of our builds. Put on one zero, their energies agreed within 0.13 meV per atom in nine of ten, but about one magnetic run in fifty ended in another state."}}, "run_times": {"relaxation_and_ground_state": ["The learned potential PET-MAD, first guess at the structure, which DFT may not use (11 atoms): 13 s on 4 vCPUs (AMD EPYC).", "Our DFT code, r²SCAN+rVV10 single point, 3 runs (11 atoms): from 14 s (60 k-points, light settings) to 2.2 min (36 k-points, spin-polarised) on 4 vCPUs (Intel Xeon), summing to 3.5 min.", "Our DFT code, r²SCAN+rVV10 single point, 16 runs (spin-polarised, light settings): from 16 s (11 atoms, 72 k-points) to 49 s (22 atoms, 36 k-points) on 16 vCPUs, summing to 7.2 min.", "Our DFT code, r²SCAN+rVV10 relaxation, 6 runs (spin-polarised): from 30 s (11 atoms, 45 k-points, 6 steps) to 4.0 min (11 atoms, 147 k-points, 9 steps) on 16 vCPUs, summing to 9.1 min.", "Our DFT code, r²SCAN+rVV10 single point with band energies, 3 runs (22 atoms, spin-polarised): from 54 s (24 k-points, bands at 13 k-points) to 2.8 min (192 k-points, bands at 77 k-points) on 16 vCPUs, summing to 4.9 min.", "Our DFT code, r²SCAN+rVV10+SOC single point with band energies, 2 runs (22 atoms, 24 k-points): 43 s (with a search for the band edges over many further k-points) and 55 s (bands at 13 k-points) on 16 vCPUs (Intel Xeon).", "Together these used 6.4 vCPU-hours."]}}